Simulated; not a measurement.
{"formula": "AgCu2AsS4", "space_group": "I-42m", "property": "lattice thermal conductivity", "of": {"temperature_K": 300}, "method": {"name": "the phonons' Boltzmann equation with three-phonon, four-phonon and isotope scattering, and wave-like tunnelling between branches, on forces from r²SCAN", "program": "The DFT code, phono3py 4.13 and FourPhonon 1.3, with our own scripts for the force constants", "known_error": "In our test of r²SCAN near 300 K on 7 crystals with such strongly damped phonons, it was typically a factor of 1.4 from the measured value, and mostly too low."}, "notes": ["Ag and Cu are ordered here on sites with like surroundings, over which a real sample may mix them at random. The conductivity is the ordered model's. Scattering by disorder is left out, so the disordered alloy's may be several times lower, above all where it mixes unlike masses.", "The conductivity is a mean over directions, for the perfect lattice as it is at 0 K, whether or not that survives to this temperature.", "The force constants were fitted to the forces in 140 randomly displaced supercells, with Born charges found by perturbation theory with r²SCAN.", "The strongest bonds set the cubic forces' share, which says little of a loosely held atom.", "The carriers' medians are weighted by the heat that each mode carries, and that of the free path needn't be the product of the other two. These medians follow whichever modes still carry the heat, so more scattering can raise them.", "Branches are counted from the lowest at each wavevector.", "The phonons' mesh has 1,210 wavevectors, and a listed mode's share of the heat is that of all its equivalent wavevectors together. The modes nearest Γ also stand for the longer waves that the mesh misses, so their shares, and those of the lowest frequencies, depend on the mesh. The four-phonon rates are sampled at random, so the lifetime and share of a mode that is scattered mostly that way can be far off.", "Tunnelling between branches is in the conductivity, and is left out of the shares of the heat and of the medians.", "The grains' walls are taken to scatter every phonon. The values by axis within one grain have the bulk crystal's tunnelling.", "Wavevectors q are in the reciprocal axes of the conventional cell.", "The remaining notes are on the crystal's structure and ground state.", "r²SCAN puts Cu's and Ag's filled d levels too high, so such a compound's gap is typically 0.6 to 1.1 eV too narrow, and can close."], "caution": "Some of these results are doubtful; see the notes after them.", "values": {"conductivity_W_per_m_K": 1.2, "conductivity_by_axis_W_per_m_K": {"a": 1.3, "b": 1.3, "c": 0.99}, "isotopically_pure_conductivity_W_per_m_K": 1.2, "conductivity_in_100_nm_grains_W_per_m_K": 0.91, "conductivity_by_axis_within_one_100_nm_grain_W_per_m_K": {"a": 1.0, "b": 1.0, "c": 0.72}, "frequency_below_which_heat_is_carried_in_100_nm_grains_cm-1": {"50%": 44, "90%": 107}, "percent_of_heat_by_the_lowest_three_branches_in_100_nm_grains": 56, "lattice_thermal_diffusivity_mm2_per_s": 0.61, "isochoric_heat_capacity_MJ_per_m3_K": 1.96, "heat_carriers": {"median_free_path_nm": 17, "median_speed_km_per_s": 1.8, "median_lifetime_ps": 9.1, "percent_of_heat_capacity_that_carries_half_the_heat": 0.59}, "frequency_below_which_heat_is_carried_cm-1": {"50%": 31, "90%": 89}, "percent_of_heat_by_frequency_cm-1": {"0 to 20": 23, "20 to 40": 36, "40 to 60": 18, "60 to 80": 11, "80 to 100": 5, "100 to 120": 3, "120 to 140": 0, "over 140": 5}, "percent_of_heat_by_branch": {"1": 29, "2": 27, "3": 10, "4": 9, "5": 10, "6": 3, "7 to 24": 12}, "modes_that_carry_the_most_heat": [{"branch": 2, "at": "q = (1/11, 0, 0)", "equivalent_wavevectors": 4, "frequency_cm-1": 16, "speed_km_per_s": 2.8, "lifetime_ps": 95, "percent_of_heat": 10.2}, {"branch": 1, "at": "q = (1/11, 0, 1/5)", "equivalent_wavevectors": 8, "frequency_cm-1": 15, "speed_km_per_s": 1.8, "lifetime_ps": 63, "percent_of_heat": 5.6}, {"branch": 3, "at": "q = (0, 0, 1/5)", "equivalent_wavevectors": 2, "frequency_cm-1": 28, "speed_km_per_s": 4.1, "lifetime_ps": 26, "percent_of_heat": 3.9}, {"branch": 1, "at": "q = (1/11, 1/11, 1/5)", "equivalent_wavevectors": 8, "frequency_cm-1": 21, "speed_km_per_s": 1.9, "lifetime_ps": 39, "percent_of_heat": 3.2}, {"branch": 1, "at": "q = (1/11, 1/11, 0)", "equivalent_wavevectors": 4, "frequency_cm-1": 14, "speed_km_per_s": 1.7, "lifetime_ps": 68, "percent_of_heat": 2.6}, {"branch": 3, "at": "q = (1/11, 0, 0)", "equivalent_wavevectors": 4, "frequency_cm-1": 25, "speed_km_per_s": 4.4, "lifetime_ps": 9.3, "percent_of_heat": 2.5}, {"branch": 1, "at": "q = (1/11, 0, 0)", "equivalent_wavevectors": 4, "frequency_cm-1": 13, "speed_km_per_s": 2.3, "lifetime_ps": 34, "percent_of_heat": 2.5}, {"branch": 2, "at": "q = (1/11, 0, 1/5)", "equivalent_wavevectors": 8, "frequency_cm-1": 23, "speed_km_per_s": 2.4, "lifetime_ps": 15, "percent_of_heat": 2.3}], "heat_capacity_weighted_anharmonic_linewidth_percent_of_frequency": 4.3, "cubic_forces_at_classical_thermal_displacements_percent_of_harmonic": 24, "four_phonon_percent_of_heat_carrying_phonons_scattering": 29, "tunnelling_percent_of_conductivity": 12}, "structure": {"cell": {"a": 5.53, "c": 10.172}, "sites": [["Ag", "2a", 0, 0, 0], ["Cu", "4d", 0, 0.5, 0.25], ["As", "2b", 0, 0, 0.5], ["S", "8i", 0.2265, 0.2265, 0.3661]], "relaxed_in": "r²SCAN", "starting_structure": "a calculated one from the Alexandria database"}, "ground_state": {"method": "r²SCAN", "program": "dft", "energy_above_hull_meV_per_atom": 21, "magnetic_order": "none"}, "notes_on_the_results": {"notes": ["The conductivity would be 51% higher without four-phonon scattering, and 1% lower in the relaxation-time approximation.", "Our own correction for the longest sound waves, which phono3py's mesh samples poorly, gives 13% of the conductivity.", "Tunnelling isn't calculated again for the mean values without four-phonon scattering, with one isotope of each element and in grains, but is held at 0.14 W/(m K).", "By the fitted force constants, the lowest optical mode at Γ is 38 cm⁻¹, moving the atoms mostly perpendicular to c, with 50% of its kinetic energy on Ag, 34% on Cu and 17% on S; and the lowest mode of the waves that double the cell, at q = (1/2, 0, 1/2), is 43 cm⁻¹, with 42% of its kinetic energy on Ag, 31% on Cu and 19% on S. Under 40 cm⁻¹ the fit can be off by tens of cm⁻¹, and can hide a weak instability.", "At 300 K its phonons are strongly damped. Heat then also shifts their frequencies, which is left out, and can change the value by a third or more.", "A separate calculation of its harmonic spectrum, by frozen waves, found no imaginary mode at its own wavevectors."]}, "run_times": {"this_property": ["Drawing of randomly displaced supercells: 1 s on 4 vCPUs (Intel Xeon).", "r²SCAN single point, 144 runs: from 11 s (24 atoms, 32 k-points) to 49 s (40 atoms, 32 k-points) on 16 vCPUs, summing to 57 min.", "r²SCAN DFPT permittivity and Born charges with their ground state (8 atoms, 245 k-points, further k-points of its own for the field's response): 35 s on 16 vCPUs (AMD EPYC).", "phono3py and FourPhonon, phonon Boltzmann transport with three-phonon scattering and randomly sampled four-phonon processes, after a fit of force constants to given forces (8 atoms, 1,210 three-phonon q-points): 2.9 min on 16 vCPUs (AMD EPYC).", "Together these used 16 vCPU-hours."]}}